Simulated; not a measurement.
{"film": "amorphous In–Ga oxide (In:Ga = 3:1)", "defect": "an oxygen vacancy", "method": "Plane-wave PAW DFT in VASP 6.6.1, with the potentials In_d, Ga_d_GW, Zn, O and H, at 450 eV, in a periodic amorphous cell of about 72 metal atoms, made self-consistent at the one k-point (¼, ¼, ¼). Each run begins with a rough one in PBEsol, which in a charged cell gives a BRMIX warning, as it starts from neutral atoms. Every run is a single point at a structure that r²SCAN relaxed in our DFT code, in a cell that a learned potential had quenched. A defect's structure is a minimum from a search about one site. It needn't be the lowest there, nor its charge the stable one. The cell has one defect for about 100 O, and a uniform background cancels any charge. Its O are matched to the perfect film's by the least movement, which also names any vacant site, and a distance from the defect is from the nearest of that site and its H. r²SCAN and LAK are meta-GGAs, and HSE06 is a screened hybrid. A quadrupole coupling, as NMR sees it, is C_Q = eQV_zz/h, where V_zz is the largest principal value in size of the electric field gradient at the nucleus, with the atoms at rest and no spin. η is that tensor's asymmetry, from 0 to 1, and near 1 the sign of C_Q means little. Q is 2.85783 for ²H, −25.58 for ¹⁷O, 772 for ¹¹⁵In, 107 for ⁷¹Ga and 122 for ⁶⁷Zn, in mb (Pyykkö, Mol. Phys. 116, 1328, 2018), the last good to 8%. The cores are frozen, so their polarisation is left out. The atoms described are any H, any hydroxyl's O, the nearest metal to any H on metal and, where electrons are trapped, the nearby metal or pair of metals whose spheres gain most s electrons in r²SCAN. Beside an H, those must also match the metals that hold the electrons in our DFT code. If that leaves no O or no metal, the most changed one is added, which is that within 4 Å whose 1s level the defect moves most, up or down. In, Ga and Zn count as bonded to O within 2.65, 2.35 and 2.5 Å, and to H within 2.45, 2.2 and 2.25, and H to O within 1.3.", "film's_making": "The film is modelled by 8 cubic, periodic and stoichiometric cells of 180 atoms, with no surface and no hydrogen of their own. A learned potential cooled each from a melt, at 10 K/ps from 1,900 to 700 K, at no pressure. r²SCAN relaxed the cells to zero pressure, though a cube keeps a shear stress of about 1 GPa, and aged them: it put a vacancy (neutral, and +2) or a proton at each O, or a hydride beside each metal atom, relaxed, undid that and relaxed again, and kept any form that was over 0.04 eV lower with no O–O or metal–metal bond. A wider search can still find lower ones. A sputtered or ALD film isn't made so, and its structure may differ.", "known_errors": "Against PySCF's r²SCAN with all electrons in 11 small molecules, the gradients at In, Ga and Zn were on average 10 to 12% too small with the usual potentials, and 2 to 4% with semicore ones, which free the next s and p shells. With either they were about 4% too small at O, and 3% too large at H. In four cells of amorphous InGaZnO₄, semicore potentials raised In's by 10%, Ga's by 9% and Zn's by 4%. No value here is corrected for that. In five defects' cells with the usual potentials, a cutoff of 600 eV or four k-points moved an element's in r²SCAN by under 1% on average. No larger cell was tried, and no second code has repeated a film.", "lab_check": "Against seven measured couplings of Zn, Ga and O in crystalline oxides and hydroxides, r²SCAN's median miss was 20%, which misses our bar of 15%, LAK's 20% and HSE06's 18%. r²SCAN's were 20 to 26% too small at three Ga, 43% at the one Zn, and up to 17% too large at three O. With semicore potentials, which we tried afterwards, its median miss was 18%. We found none at In or H, or in a film.", "series": "Quadrupole couplings: oxygen vacancies in amorphous In–Ga oxide (In:Ga = 3:1)", "cell": {"name": "cell 8, site 176", "atoms_with_no_defect": "In54 Ga18 O108", "side_Å": 13.25, "film's_density_g/cm³": 6.51}, "charge": "0", "metals_about_the_vacant_site_in_the_perfect_film": "In4", "atoms_within_4_Å_of_the_defect_or_described_below,_by_their_numbers_in_this_cell,_xyz_in_Å": "the vacant site: 0.00 0.00 0.00; In 14: -0.74 -1.44 0.45; In 8: 1.10 -0.40 -1.97; In 6: 1.73 1.70 0.89; In 32: -1.81 1.10 1.73; O 174: 2.75 0.49 -0.54; O 141: -2.22 1.79 -0.20; O 118: 0.52 2.78 -0.46; Ga 66: -0.95 2.28 -1.49; O 146: -2.70 -0.75 0.73; O 151: -0.34 1.03 -2.71; O 173: 0.27 1.70 2.39; O 138: -0.97 -0.67 2.76; O 172: 2.38 -0.16 1.87; O 133: 2.22 -1.97 -1.13; O 73: -1.01 -3.12 -1.04; In 27: 0.94 -0.27 3.33; Ga 59: 3.25 -1.22 0.35; O 158: 0.31 -3.29 1.15; O 147: 0.05 -1.66 -3.48; In 53: 1.14 -3.69 -0.84", "about_this_form": ["In r²SCAN this form's highest filled level lies over the conduction edge or within 0.3 eV of it, so in a larger cell the band may take its electrons."], "nuclei": [{"nucleus": "¹⁷O of atom 174", "is": "the most changed O within 4 Å", "neighbours_(and_how_many_O_each_metal_has)": "Ga at 1.83 Å (5 O), Ga at 1.99 Å (6 O), In at 2.14 Å (5 O), In at 2.36 Å (5 O)", "from_the_defect_Å": 2.85, "in_the_perfect_film": "Ga at 1.82 Å (5 O), Ga at 1.96 Å (6 O), In at 2.13 Å (6 O), In at 2.38 Å (6 O)", "moved_from_there_Å": 0.07, "in_the_perfect_film_in_r²SCAN": {"C_Q_MHz": 3.64, "η": 0.11}, "C_Q_MHz": {"r²SCAN": 2.96, "LAK": 2.85, "HSE06": 3.03}, "η": {"r²SCAN": 0.29, "LAK": 0.29, "HSE06": 0.25}}, {"nucleus": "¹¹⁵In of atom 14", "is": "a metal with a share of the trapped electrons", "neighbours": "O at 2.10, 2.25, 2.26 and 2.44 Å; nearest metal In at 3.04 Å", "from_the_defect_Å": 1.68, "in_the_perfect_film": "O at 2.09, 2.13, 2.16, 2.20, 2.23 and 2.38 Å; nearest metal In at 3.02 Å", "moved_from_there_Å": 0.51, "s_electrons_gained_in_r²SCAN": 0.18, "in_the_perfect_film_in_r²SCAN": {"C_Q_MHz": -154, "η": 0.65}, "C_Q_MHz": {"r²SCAN": 212, "LAK": 222, "HSE06": 229}, "η": {"r²SCAN": 0.91, "LAK": 0.78, "HSE06": 0.86}}, {"nucleus": "¹¹⁵In of atom 8", "is": "a metal with a share of the trapped electrons", "neighbours": "O at 2.10, 2.16, 2.17, 2.23 and 2.36 Å; nearest metal In at 3.21 Å", "from_the_defect_Å": 2.29, "in_the_perfect_film": "O at 2.09, 2.17, 2.19, 2.21, 2.27 and 2.38 Å; nearest metal Ga at 3.23 Å", "moved_from_there_Å": 0.1, "s_electrons_gained_in_r²SCAN": 0.05, "in_the_perfect_film_in_r²SCAN": {"C_Q_MHz": -213, "η": 0.64}, "C_Q_MHz": {"r²SCAN": -226, "LAK": -219, "HSE06": -237}, "η": {"r²SCAN": 0.73, "LAK": 0.72, "HSE06": 0.72}}], "other_atoms_within_4_Å": {"columns": "the atom (and its neighbours), its distance from the defect in Å, C_Q in MHz in the perfect film in r²SCAN, the same here in r²SCAN, LAK and HSE06, and η here in r²SCAN", "rows": ["In 6 (5 O, was 6 O) 2.59 127 172 170 179 0.25", "In 32 (6 O, was 7 O) 2.74 -136 139 137 146 0.78", "O 141 (In3Ga) 2.86 2.44 3.44 3.21 3.59 0.50", "O 118 (In2Ga) 2.86 5.07 5.84 5.43 6.08 0.60", "Ga 66 (4 O) 2.89 21.5 21.7 21.7 22.3 0.26", "O 146 (In3, was In3Ga) 2.90 2.83 -3.21 -2.95 -3.45 0.55", "O 151 (In3Ga) 2.92 -2.62 2.70 2.50 2.74 0.77", "O 173 (In3Ga) 2.95 -2.98 -3.19 -3.07 -3.27 0.86", "O 138 (In4) 3.00 2.49 2.98 2.74 3.11 0.55", "O 172 (In3Ga) 3.03 2.32 1.83 1.77 1.88 0.49", "O 133 (In2Ga) 3.18 4.00 3.75 3.51 4.07 0.17", "O 73 (In4) 3.44 3.03 -2.95 -2.77 -3.21 0.79", "In 27 (5 O) 3.47 -115 -157 -157 -166 0.14", "Ga 59 (6 O) 3.49 20.0 20.5 20.7 21.1 0.24", "O 158 (In4) 3.50 1.22 1.00 0.89 1.01 0.08", "O 147 (In4) 3.86 2.60 3.00 2.78 3.23 0.84", "In 53 (6 O) 3.95 184 167 166 176 0.47"]}, "run_times": ["r²SCAN ground state, with core levels and field gradients, in VASP, 2 runs (179 to 180 atoms): 496 to 816 s each on 16 vCPUs (AMD EPYC).", "LAK ground state, with core levels and field gradients, in VASP (179 atoms): 825 s on 16 vCPUs (Intel Xeon).", "HSE06 ground state, with core levels and field gradients, in VASP (179 atoms): 2,734 s on 16 vCPUs (Intel Xeon)."]}